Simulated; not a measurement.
{"formula": "Na4P4O12·4H2O", "space_group": "P-1", "property": "refractive index and optical absorption", "method": {"name": "r²SCAN by independent particles, moved to HSE06's gap, without excitons, local fields, phonons or spin–orbit coupling", "program": "dft", "known_error": "In our tests on 54 crystals with direct gaps over 1.2 eV, it missed the refractive index measured below the gap by 3% on average, while Abbe numbers were about a quarter too high, and absorption near the edge was often only half the measured."}, "notes": ["The onsets share the error of HSE06's gap. In our tests on 19 crystals other than halides to which it gave over 6 eV, HSE06 missed the measured gap, mostly an edge of absorption, by 0.65 eV on average, and was usually too narrow.", "The remaining notes are on the crystal's structure and ground state.", "A real form can lie above another if it is made at high pressure or temperature. DFT can also misrank two forms, as r²SCAN puts rutile above anatase, and hcp Co above bcc.", "The gap in r²SCAN is typically 20 to 30% too narrow, by our tests."], "values": {"refractive_index_at_long_wavelengths": 1.48, "electronic_permittivity": 2.18, "refractive_index_at_589_nm": 1.48, "refractive_index_at_589_nm_by_polarisation": {"at 40° from c": 1.47, "at 35° from a": 1.48, "at 37° from b": 1.5}, "birefringence_at_long_wavelengths": 0.025, "birefringence_at_589_nm": 0.025, "abbe_number": 82, "onset_of_direct_absorption_at_1_per_μm_eV": 7.66, "onset_above_band_gap_eV": 0.54, "onset_of_direct_absorption_at_10_per_μm_eV": 8.87, "direct_absorption_at_589_nm_per_μm": 0, "efficiency_of_an_ideal_solar_cell_0.5_μm_thick_by_direct_absorption_percent": 0.0}, "measured": ["Measured on NaH2PO4 (P21/c): refractive index 1.481 (at 589 nm, least principal value).", "Measured on NaH2PO4 (P21/c): refractive index 1.507 (at 589 nm, middle principal value)."], "structure": {"cell": {"a": 6.319, "b": 6.64, "c": 9.478, "alpha": 93.38, "beta": 103.51, "gamma": 107.63}, "sites": [["Na", "2i", 0.0709, 0.1696, 0.3683], ["Na", "2i", 0.2592, 0.4435, 0.0938], ["H", "2i", 0.1706, 0.8711, 0.0682], ["H", "2i", 0.2084, 0.7854, 0.926], ["H", "2i", 0.2108, 0.3402, 0.7724], ["H", "2i", 0.3295, 0.1932, 0.8469], ["P", "2i", 0.2475, 0.7266, 0.4103], ["P", "2i", 0.489, 0.9019, 0.7142], ["O", "2i", 0.0716, 0.8316, 0.4179], ["O", "2i", 0.1447, 0.7379, 0.0076], ["O", "2i", 0.1773, 0.5122, 0.3257], ["O", "2i", 0.3006, 0.9055, 0.7831], ["O", "2i", 0.2957, 0.1263, 0.1985], ["O", "2i", 0.3269, 0.3392, 0.8594], ["O", "2i", 0.3904, 0.7186, 0.5741], ["O", "2i", 0.4556, 0.8806, 0.356]], "relaxed_in": "r²SCAN", "starting_structure": "a measured one from the Crystallography Open Database"}, "ground_state": {"method": "r²SCAN", "program": "dft", "energy_above_hull_meV_per_atom": 31, "magnetic_order": "none"}, "notes_on_the_results": {"notes": ["Every transition is moved up by 1.17 eV, which makes the least direct gap 7.19 eV, as in HSE06. The band gap in HSE06 is 7.12 eV, and without phonons nothing is absorbed between the two.", "The transition across r²SCAN's least direct gap, at Γ, is weak: its Kane energy 2|p|²/m is 0.11 eV, as a mean over polarisations. The first transition at that point whose mean Kane energy is 1 eV or more lies 1.20 eV higher.", "Direct absorption that is under 1 per μm, but can still matter in a thick piece, begins at the least direct gap of 7.19 eV.", "Some polarisation reaches 1 per μm at 7.55 eV, and at 7.98 eV all of them do, a spread of 0.43 eV. The first polarisation lies at 28° from a and the last at 8° from b, 80° apart.", "Up to 14 eV, the mean ε₂, smoothed by 0.1 eV, has a peak of 2.7 at 11.4 eV.", "The remaining notes are on the crystal's structure and ground state.", "The crystal lies 31 meV per atom above another structure of this formula, a measured one (COD 8000213) in space group P2_1/c."]}, "run_times": {"this_property": ["HSE06 single point with band energies (32 atoms, 18 k-points, bands at 6 k-points): 19 s on 16 vCPUs (AMD EPYC).", "r²SCAN single point with independent-particle optics (32 atoms, 60 k-points, 170 bands, k·p interpolation between the k-points): 39 s on 16 vCPUs (AMD EPYC).", "r²SCAN single point with independent-particle optics (32 atoms, 60 k-points, 1 k-point for the optics, 60 empty bands): 19 s on 16 vCPUs (AMD EPYC).", "Together these used 21 vCPU-minutes."]}}